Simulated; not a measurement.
{"series": "Ions by the loss of F from HfH₄₋ₙFₙ, in the gas", "what_changes": "the number of H ligands that F replaces, n", "about": "These values are gathered from the members' own records, and the series may have further members that aren't given here. A pair of members is compared in the methods that have both. The methods disagree on it if two put it in opposite orders, each by more than any stated margin, and it's otherwise too close to tell if one is within that margin. Signs are counted likewise. A percentage is null where the mean size is within the margin. Agreement between methods doesn't show that they're right.", "quantities": [{"quantity": "the threshold at 0 K of dissociative attachment, with the electron on what is lost, in eV", "methods_and_checks": ["A threshold is the least energy that an electron has to bring for the parts at rest, with no barrier or resonance calculated, and a negative one means that the step gives out energy. Single points in PySCF, in a triple-zeta basis with diffuse functions (quadruple zeta for CCSD(T)), on ωB97X-D3(BJ) structures, with a shared spin–orbit shift and, unless the value is vertical, zero-point energy. A member may never have been made. Each ion has the lowest form that any start reached. Other isomers weren't searched for, and may lie lower. Thresholds of attachment aren't checked against measurements."], "members": [{"member": "e⁻ + HfH2F2 → HfH2F + F⁻", "note": "HfH2F keeps 1 imaginary mode, of up to 115i cm⁻¹, which pushing the atoms that way didn't remove.", "ωB97M-V": 3.92, "PBE0-D3(BJ)": 3.88, "r²SCAN-D4": 3.96, "B2GP-PLYP-D3(BJ)": 3.9, "CCSD(T)": 3.93}, {"member": "e⁻ + HfHF3 → HfHF2 + F⁻", "ωB97M-V": 3.8, "PBE0-D3(BJ)": 3.75, "r²SCAN-D4": 3.82, "B2GP-PLYP-D3(BJ)": 3.77, "CCSD(T)": 3.81}, {"member": "e⁻ + HfF4 → HfF3 + F⁻", "ωB97M-V": 3.6, "PBE0-D3(BJ)": 3.54, "r²SCAN-D4": 3.62, "B2GP-PLYP-D3(BJ)": 3.56, "CCSD(T)": 3.61}], "agreement": {"margin": 0.05, "all methods": {"on_each_member's_sign": {"agree": 3, "disagree": 0}, "on_each_pair's_order": {"agree": 3, "disagree": 0}}, "PBE0-D3(BJ) against ωB97M-V": {"on_each_member's_sign": {"agree": 3, "disagree": 0}, "on_each_pair's_order": {"agree": 3, "disagree": 0}, "mean_difference": -0.05, "mean_absolute_difference_as_percent_of_the_mean_size": 1.3, "mean_absolute_difference_in_changes_between_members_as_percent_of_their_mean_size": 6.3}, "r²SCAN-D4 against ωB97M-V": {"on_each_member's_sign": {"agree": 3, "disagree": 0}, "on_each_pair's_order": {"agree": 3, "disagree": 0}, "mean_difference": 0.0267, "mean_absolute_difference_as_percent_of_the_mean_size": 0.7, "mean_absolute_difference_in_changes_between_members_as_percent_of_their_mean_size": 6.3}, "B2GP-PLYP-D3(BJ) against ωB97M-V": {"on_each_member's_sign": {"agree": 3, "disagree": 0}, "on_each_pair's_order": {"agree": 3, "disagree": 0}, "mean_difference": -0.03, "mean_absolute_difference_as_percent_of_the_mean_size": 0.8, "mean_absolute_difference_in_changes_between_members_as_percent_of_their_mean_size": 6.3}, "CCSD(T) against ωB97M-V": {"on_each_member's_sign": {"agree": 3, "disagree": 0}, "on_each_pair's_order": {"agree": 3, "disagree": 0}, "mean_difference": 0.01, "mean_absolute_difference_as_percent_of_the_mean_size": 0.3, "mean_absolute_difference_in_changes_between_members_as_percent_of_their_mean_size": 0.0}}}, {"quantity": "the threshold at 0 K of dissociative ionisation, in eV", "methods_and_checks": ["A threshold is the least energy that an electron has to bring for the parts at rest, with no barrier or resonance calculated, and a negative one means that the step gives out energy. Single points in PySCF, in a triple-zeta basis with diffuse functions (quadruple zeta for CCSD(T)), on ωB97X-D3(BJ) structures, with a shared spin–orbit shift and, unless the value is vertical, zero-point energy. A member may never have been made. Each ion has the lowest form that any start reached. Other isomers weren't searched for, and may lie lower. The check that follows covers only the members that are marked as within it. On 16 measured thresholds of dissociative ionisation (of halomethanes, three hydrides and three carbonyls), ωB97M-V is off by a mean of 0.25 eV (2.1%), which passes the limit of 3% that was set beforehand, as do its trends."], "members": [{"member": "e⁻ + HfH2F2 → HfH2F⁺ + F + 2 e⁻", "ωB97M-V": 14.68, "PBE0-D3(BJ)": 14.55, "r²SCAN-D4": 14.75, "B2GP-PLYP-D3(BJ)": 14.7, "CCSD(T)": 14.72}, {"member": "e⁻ + HfHF3 → HfHF2⁺ + F + 2 e⁻", "ωB97M-V": 14.79, "PBE0-D3(BJ)": 14.67, "r²SCAN-D4": 14.83, "B2GP-PLYP-D3(BJ)": 14.82, "CCSD(T)": 14.84}, {"member": "e⁻ + HfF4 → HfF3⁺ + F + 2 e⁻", "ωB97M-V": 14.93, "PBE0-D3(BJ)": 14.81, "r²SCAN-D4": 14.95, "B2GP-PLYP-D3(BJ)": 14.97, "CCSD(T)": 14.98}], "agreement": {"margin": 0.05, "all methods": {"on_each_member's_sign": {"agree": 3, "disagree": 0}, "on_each_pair's_order": {"agree": 3, "disagree": 0}}, "PBE0-D3(BJ) against ωB97M-V": {"on_each_member's_sign": {"agree": 3, "disagree": 0}, "on_each_pair's_order": {"agree": 3, "disagree": 0}, "mean_difference": -0.123, "mean_absolute_difference_as_percent_of_the_mean_size": 0.8, "mean_absolute_difference_in_changes_between_members_as_percent_of_their_mean_size": 4.0}, "r²SCAN-D4 against ωB97M-V": {"on_each_member's_sign": {"agree": 3, "disagree": 0}, "on_each_pair's_order": {"agree": 3, "disagree": 0}, "mean_difference": 0.0433, "mean_absolute_difference_as_percent_of_the_mean_size": 0.3, "mean_absolute_difference_in_changes_between_members_as_percent_of_their_mean_size": 20.0}, "B2GP-PLYP-D3(BJ) against ωB97M-V": {"on_each_member's_sign": {"agree": 3, "disagree": 0}, "on_each_pair's_order": {"agree": 3, "disagree": 0}, "mean_difference": 0.03, "mean_absolute_difference_as_percent_of_the_mean_size": 0.2, "mean_absolute_difference_in_changes_between_members_as_percent_of_their_mean_size": 8.0}, "CCSD(T) against ωB97M-V": {"on_each_member's_sign": {"agree": 3, "disagree": 0}, "on_each_pair's_order": {"agree": 3, "disagree": 0}, "mean_difference": 0.0467, "mean_absolute_difference_as_percent_of_the_mean_size": 0.3, "mean_absolute_difference_in_changes_between_members_as_percent_of_their_mean_size": 4.0}}}, {"quantity": "the threshold at 0 K of dissociative attachment, with the electron on what remains, in eV", "methods_and_checks": ["A threshold is the least energy that an electron has to bring for the parts at rest, with no barrier or resonance calculated, and a negative one means that the step gives out energy. Single points in PySCF, in a triple-zeta basis with diffuse functions (quadruple zeta for CCSD(T)), on ωB97X-D3(BJ) structures, with a shared spin–orbit shift and, unless the value is vertical, zero-point energy. A member may never have been made. Each ion has the lowest form that any start reached. Other isomers weren't searched for, and may lie lower. Thresholds of attachment aren't checked against measurements."], "members": [{"member": "e⁻ + HfH2F2 → HfH2F⁻ + F", "note": "In the reference determinant of CCSD(T), HfH2F⁻ is a mixture of spins (⟨S²⟩ is 0.33, against 0.00 for a pure singlet), which makes CCSD(T) less sure.", "ωB97M-V": 6.64, "PBE0-D3(BJ)": 6.54, "r²SCAN-D4": 6.63, "B2GP-PLYP-D3(BJ)": 6.64, "CCSD(T)": 6.53}, {"member": "e⁻ + HfHF3 → HfHF2⁻ + F", "ωB97M-V": 6.27, "PBE0-D3(BJ)": 6.17, "r²SCAN-D4": 6.38, "B2GP-PLYP-D3(BJ)": 6.25, "CCSD(T)": 6.15}, {"member": "e⁻ + HfF4 → HfF3⁻ + F", "ωB97M-V": 5.7, "PBE0-D3(BJ)": 5.64, "r²SCAN-D4": 5.88, "B2GP-PLYP-D3(BJ)": 5.69, "CCSD(T)": 5.63}], "agreement": {"margin": 0.05, "all methods": {"on_each_member's_sign": {"agree": 3, "disagree": 0}, "on_each_pair's_order": {"agree": 3, "disagree": 0}}, "PBE0-D3(BJ) against ωB97M-V": {"on_each_member's_sign": {"agree": 3, "disagree": 0}, "on_each_pair's_order": {"agree": 3, "disagree": 0}, "mean_difference": -0.0867, "mean_absolute_difference_as_percent_of_the_mean_size": 1.4, "mean_absolute_difference_in_changes_between_members_as_percent_of_their_mean_size": 4.3}, "r²SCAN-D4 against ωB97M-V": {"on_each_member's_sign": {"agree": 3, "disagree": 0}, "on_each_pair's_order": {"agree": 3, "disagree": 0}, "mean_difference": 0.0933, "mean_absolute_difference_as_percent_of_the_mean_size": 1.6, "mean_absolute_difference_in_changes_between_members_as_percent_of_their_mean_size": 20.2}, "B2GP-PLYP-D3(BJ) against ωB97M-V": {"on_each_member's_sign": {"agree": 3, "disagree": 0}, "on_each_pair's_order": {"agree": 3, "disagree": 0}, "mean_difference": -0.01, "mean_absolute_difference_as_percent_of_the_mean_size": 0.2, "mean_absolute_difference_in_changes_between_members_as_percent_of_their_mean_size": 2.1}, "CCSD(T) against ωB97M-V": {"on_each_member's_sign": {"agree": 3, "disagree": 0}, "on_each_pair's_order": {"agree": 3, "disagree": 0}, "mean_difference": -0.1, "mean_absolute_difference_as_percent_of_the_mean_size": 1.6, "mean_absolute_difference_in_changes_between_members_as_percent_of_their_mean_size": 5.3}}}]}